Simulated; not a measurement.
{"formula": "CaBi2Se4", "space_group": "Cmcm", "property": "spin–orbit splittings at the band edges", "method": {"name": "r²SCAN with spin–orbit coupling", "program": "dft", "known_error": "In our tests on 11 semiconductors with no atom heavier than tellurium, r²SCAN's split-off energies were typically 5% under the measured ones (in Carrier and Wei, arXiv:cond-mat/0403409), while its gaps are usually too narrow, and its spin splittings have had only one test against measurement (Sakano et al., arXiv:1205.3005)."}, "notes": ["The bands, and so the gap, were made self-consistent with spin–orbit coupling, with no atom moved.", "The crystal has an inversion, which with time reversal keeps every level twofold, so no band's spins are split.", "Coordinates of k are in the reciprocal axes of the conventional cell.", "The remaining notes are on the crystal's structure and ground state.", "The ground state's two gaps alone don't show whether spin–orbit coupling has inverted the bands.", "Without spin–orbit coupling, the gap in r²SCAN+rVV10 of a compound of Pb, Bi or Po can be far wider than the real one, as it is in PbTe and Bi₂Te₃.", "With spin–orbit coupling a gap in r²SCAN+rVV10 is usually too narrow, unless the bands are inverted, so it needn't be nearer the real one than the gap without."], "caution": "Some of these results are doubtful; see the notes after them.", "structure": {"cell": {"a": 4.1, "b": 13.604, "c": 14.118}, "sites": [["Ca", "4c", 0, 0.1145, 0.25], ["Bi", "8f", 0, 0.3654, 0.0734], ["Se", "4a", 0, 0, 0], ["Se", "4c", 0, 0.4649, 0.25], ["Se", "8f", 0, 0.2778, 0.6214]], "relaxed_in": "r²SCAN+rVV10", "starting_structure": "a calculated one from the Alexandria database"}, "values": {"r²SCAN_gap_without_the_coupling_eV": 1.08, "r²SCAN_gap_with_the_coupling_eV": 0.23, "valence_top_at": "Γ", "conduction_bottom_at": "zone-boundary point k = (0, 1, 0)", "valence_spin_splitting_meV": 0, "valence_spin_splitting_coefficient_α_eV_Å": 0, "conduction_spin_splitting_meV": 0, "conduction_spin_splitting_coefficient_α_eV_Å": 0}, "ground_state": {"method": "r²SCAN+rVV10", "program": "dft", "energy_above_hull_meV_per_atom": 63, "magnetic_order": "none"}, "notes_on_the_results": {"notes": ["In so narrow a gap the coupling may have inverted the bands, which this calculation doesn't check.", "Without the coupling, neither edge is a threefold level that lies clear of the other bands, so no split-off energy is given.", "The remaining notes are on the crystal's structure and ground state.", "Another structure of this formula, one from Alexandria in space group R-3m, lies 44 meV per atom below the crystal."]}, "run_times": {"this_property": ["r²SCAN single point, 2 runs (14 atoms): 27 s (96 k-points) and 28 s (24 k-points) on 4 vCPUs (Intel Xeon).", "r²SCAN single point with band energies (14 atoms, 24 k-points, bands at 60 k-points): 15 s on 16 vCPUs (Intel Xeon).", "r²SCAN single point with band energies, 2 runs (14 atoms, 24 k-points): 19 s (bands at 14 k-points) and 43 s (bands at 24 k-points) on 4 vCPUs (Intel Xeon).", "r²SCAN+SOC single point with band energies (14 atoms, 24 k-points, with a search for the band edges over many further k-points): 32 s on 16 vCPUs (Intel Xeon).", "Together these used 20 vCPU-minutes."]}}